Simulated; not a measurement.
{"series": "Guests put into the same voids of amorphous Ru₅₀Ti₅₀, in which only the guest changes", "guest": "Y", "host": "amorphous Ru₅₀Ti₅₀", "what": "One extra Y atom, put in turn into each cell's roomiest void and the roomiest that lies 4.5 Å or more from that, and the lowest way that was found out of the place in which it comes to rest. That can be the site of a host atom, which it has pushed away. These are single hops, often uphill or with neighbours moving too, and not a path across the film.", "method": "Plane-wave PAW DFT in our DFT code, in neutral cells at the host's own lattice, with a Gaussian smearing of 0.1 eV and no vibrational terms. r²SCAN relaxed the atoms to about 0.025 eV/Å, and ran climbing-image elastic bands to 0.06, at the one k-point (¼, ¼, ¼) and without the program's default test that a top has only one unstable direction. Its energies are single points with a search for lower electronic states, on a shifted 2×2×2 mesh, with a smooth cutoff centred on 510 eV, and are extrapolated to no smearing. PBEsol and RPBE have the same structures, scaled to the host's volume in that functional, with no relaxation or search of their own, so a very low barrier can come out negative. They start from r²SCAN's state, or for a foreign guest from V to Ni afresh, with a moment on it.", "search": "The learned potential PET-MAD-S 1.6 let the guest fall, up to six times, to any lower state that it found within 2 Å or behind a barrier under 0.3 eV. It then pulled it in up to 16 directions until it rested in a well 2 Å or more away, and relaxed up to six of those paths. r²SCAN ran up to four of the lowest. From r²SCAN's start, another learned potential then made bands to up to 32 points around the guest, and r²SCAN ran up to three of the lowest. Where r²SCAN met a lower start, both searches proposed again from there, for up to six rounds in all. r²SCAN's lowest band from the last start that moves the guest 1.8 Å or more is given, with any that ends in a well preferred.", "definitions": "The solution energy is the cell's with the guest, less the host's and that of an atom of the guest's element. Where the host relaxed to a lower state once the guest was taken out, that state is the reference (host_settled_by_eV). The barrier is the path's top over its start, and the top over the element is the sum of those two. Any settling of the glass along the path counts in its top and end. An element's reference is its crystal, relaxed in each functional: hexagonal close-packed Y (μB an atom: 0.7 in r²SCAN, though the real metal is no magnet). A rate is (kT/h) exp(−barrier/kT), with that prefactor assumed, for a guest that is already at the start. It ignores the hop back, and so is no rate of diffusion. Neighbours lie within 0.45 Å of the sum of the two covalent radii. Charges and volumes are Bader's, and are null where the program warned of unstable basins at or beside the guest, and for Be, whose charges proved erratic. Moments are Hirshfeld's, and in a host that is otherwise no magnet a small one on the cell alone may be an artefact. atoms_near lists those within 3.6 Å of the guest, by their x, y and z from it in Å. band is at the one k-point, and gives each image's distance of the guest from its start in Å, and its energy in eV. Of the other bands, an unfinished one was usually stopped as too high, so its top is no saddle, and one to no well ends under 0.05 eV below its top. band's_warnings are the program's own codes. estimated_change_at_a_relaxed_volume_eV comes from the pressures and the bulk modulus, and isn't included in any value.", "lab_check": "This missed its check. In 16 scored cases in glasses of metals alone, the main method's mean barrier was on average 48% from the measured activation energy of diffusion (Hahn et al., 1987; Dörner and Mehrer, 1991; Sharma et al., 1994; Faupel et al., 2003; Rigoni et al., 2024), and too low in all, where our mark was 20%. So these single hops' barriers and rates shouldn't be taken for those of long-range diffusion. Changes between guests in one glass were off by a mean of 0.18 eV, or 65% of their measured size, and 8 of the 8 over 0.3 eV had the right sign. Ag's mean barrier in CuZr was 32% over a doubtful measurement that we had set aside beforehand. No solution energy was checked.", "known_errors": "Sites differ, so in nitrides and carbides a case's mean solution energy has a standard error of about 0.24 eV (34% of its typical size), and its mean barrier one of 0.23 eV (18%). In other hosts those are 0.16 eV (26%) and 0.18 eV (16%). A missed path leaves a barrier too high, and a missed site leaves a solution energy too high and usually its barrier too low. A settling of the glass that no run exposed counts as binding, and leaves a solution energy too low. The later rounds of the search lowered the first round's top by over 0.1 eV in 161 of 791 voids. In 5% of hops the motion across the top is chiefly the host's, so the barrier of the guest's own step may differ. In 15 cases, a search twice as hard from another seed moved 90 solution energies by a mean of 0.24 eV (31% of their mean size): 22 down and 14 up by over 0.1 eV, and at worst by 2.0. It moved 88 barriers by a mean of 0.29 eV (22% of their mean size): 22 down and 24 up by over 0.1 eV, and at worst by 2.5. It moved those 15 cases' mean barriers by a mean of 0.16 eV (12% of their mean size). Going from the one k-point to the mesh moved 1309 barriers of voids and vacancies by a mean of 0.05 eV (5% of their mean size), and a 3×3×3 mesh then moved 16 voids' barriers by a mean of 0.02 eV (1% of their mean size). VASP's r²SCAN, on the same structures, differed from 23 barriers by a mean of 0.005 eV (0.5% of their mean size). The test of a top's order left 13 voids' barriers unchanged, 12 of them in metallic glasses. Three more, in trial cells of nitrides, gave no comparison, as the repeat found a lower start. No larger cell was tried.", "the_host": {"cells": "3 periodic cells with no surface, chosen from four or five for a low energy and no strong Bragg peak, though so small a cell can be partly ordered or demixed. Learned potentials quenched them from the melt (NEP89, under 1 GPa, at about 100 K/ps; PET-MAD-S 1.6 at about 100 and 2000 K/ps). The learned PET-MAD-S 1.6 annealed each briefly and kept whichever of 510 or more local disturbances, swaps of unlike atoms among them, lowered it, and r²SCAN relaxed it to about zero stress. Such a glass can still settle further, and a deposited film can be more porous, less pure or crystalline.", "atoms_in_a_cell": {"Ru": 50, "Ti": 50}, "in_r²SCAN_without_spin": {"density_g_cm3": 8.17, "one_cell's_rough_bulk_modulus_GPa": 200, "states_at_the_Fermi_level_per_eV_and_atom": 0.7, "mean_Bader_charges_e": {"Ru": -1.29, "Ti": 1.29}}}, "over_the_voids": {"solution_energy_eV": {"count": 4, "mean": {"r²SCAN": 0.34, "PBEsol": 0.2, "RPBE": 0.24}, "r²SCAN's_range": [0.09, 0.75], "r²SCAN's_standard_error": 0.16, "methods'_agreement_beyond_0.05_eV": {"on_each_member's_sign": {"agree": 3, "disagree": 0, "too_close_to_tell": 1}, "on_each_pair's_order": {"agree": 4, "disagree": 1, "too_close_to_tell": 1}}}, "barrier_eV": {"count": 4, "mean": {"r²SCAN": 1.66, "PBEsol": 1.67, "RPBE": 1.62}, "r²SCAN's_range": [0.87, 3.05], "r²SCAN's_standard_error": 0.48, "methods'_agreement_beyond_0.05_eV": {"on_each_member's_sign": {"agree": 4, "disagree": 0}, "on_each_pair's_order": {"agree": 5, "disagree": 0, "too_close_to_tell": 1}}}, "top_over_the_element_eV": {"count": 4, "mean": {"r²SCAN": 2.0, "PBEsol": 1.87, "RPBE": 1.86}, "r²SCAN's_range": [0.98, 3.8], "r²SCAN's_standard_error": 0.62, "methods'_agreement_beyond_0.05_eV": {"on_each_member's_sign": {"agree": 4, "disagree": 0}, "on_each_pair's_order": {"agree": 6, "disagree": 0}}}}, "voids": [{"cell": 1, "solution_energy_eV": {"r²SCAN": 0.42, "PBEsol": 0.06, "RPBE": 0.2}, "barrier_eV": {"r²SCAN": 1.37, "PBEsol": 1.46, "RPBE": 1.4}, "top_over_the_element_eV": {"r²SCAN": 1.79, "PBEsol": 1.53, "RPBE": 1.6}, "end_over_start_eV": {"r²SCAN": 0.52, "PBEsol": 0.67, "RPBE": 0.58}, "log10_of_the_hop's_rate_per_s": {"100 °C": {"r²SCAN": -5.6, "PBEsol": -6.9, "RPBE": -6.0, "spread": 1.3}, "400 °C": {"r²SCAN": 2.9, "PBEsol": 2.2, "RPBE": 2.7, "spread": 0.7}}, "in_r²SCAN": {"start's_distance_from_the_void_Å": 2.9, "at_the_start": {"neighbours": {"Ru": {"count": 7, "shortest_Å": 2.7, "mean_Å": 2.97}, "Ti": {"count": 8, "shortest_Å": 3.08, "mean_Å": 3.22}}, "charge_e": 1.49, "volume_Å³": 14.4, "moment_μB": 0.0, "atoms_near": "Ru -2.07 0.00 1.73; Ru 1.18 0.60 -2.52; Ru -1.26 1.61 -2.03; Ru 1.75 -1.88 -1.49; Ru 2.48 -1.34 1.07; Ti 1.96 0.80 2.24; Ti -1.23 -1.11 -2.60; Ru 1.84 2.45 0.43; Ti 0.16 -1.90 2.55; Ti -2.19 2.35 0.09; Ti -3.11 -0.16 -0.84; Ti -0.48 2.12 2.46; Ru 0.40 -3.23 0.43; Ti 3.23 0.40 -0.72; Ti -2.04 -2.56 0.75"}, "host_atoms_displaced_over_1_Å_at_the_start": {"Ru": 6, "Ti": 2}, "rise_in_the_cell's_pressure_on_insertion_GPa": 3.01, "estimated_change_at_a_relaxed_volume_eV": {"solution_energy": -0.21, "barrier": -0.06}, "at_the_top": {"neighbours": {"Ru": {"count": 9, "shortest_Å": 2.62, "mean_Å": 3.17}, "Ti": {"count": 7, "shortest_Å": 2.72, "mean_Å": 3.1}}, "charge_e": 1.32, "volume_Å³": 14.2, "moment_μB": 0.0}, "moving_most_across_the_top": "Ru, 2.9 Å from the guest", "at_the_end": {"neighbours": {"Ru": {"count": 9, "shortest_Å": 2.69, "mean_Å": 3.16}, "Ti": {"count": 8, "shortest_Å": 2.65, "mean_Å": 3.21}}, "charge_e": 1.4, "volume_Å³": 14.5, "moment_μB": 0.0}, "jump_Å": 2.34, "neighbours_left_behind": 7, "other_atoms_that_moved_over_1_Å": ["Ti 2.8", "Ru 2.6", "Ru 2.4"], "band": [[0.0, 0.0], [0.4, 0.37], [0.6, 0.56], [0.9, 0.78], [1.1, 0.85], [1.2, 1.26], [1.3, 1.47], [1.6, 1.09], [2.0, 0.76], [2.2, 0.56], [2.3, 0.66]], "band's_warnings": ["neb_end_point"], "other_bands'_tops_eV": ["1.54"], "moved_with_spin": false, "rise_in_the_cell's_pressure_from_start_to_top_GPa": 0.37}}, {"cell": 1, "took_the_site_of_a_host_atom": "Ti", "solution_energy_eV": {"r²SCAN": 0.75, "PBEsol": 0.53, "RPBE": 0.59}, "barrier_eV": {"r²SCAN": 3.05, "PBEsol": 3.3, "RPBE": 3.08}, "top_over_the_element_eV": {"r²SCAN": 3.8, "PBEsol": 3.83, "RPBE": 3.67}, "end_over_start_eV": {"r²SCAN": 0.81, "PBEsol": 1.19, "RPBE": 0.93}, "log10_of_the_hop's_rate_per_s": {"100 °C": {"r²SCAN": -28.3, "PBEsol": -31.6, "RPBE": -28.7, "spread": 3.3}, "400 °C": {"r²SCAN": -9.7, "PBEsol": -11.5, "RPBE": -9.9, "spread": 1.8}}, "in_r²SCAN": {"start's_distance_from_the_void_Å": 2.3, "at_the_start": {"neighbours": {"Ru": {"count": 8, "shortest_Å": 2.76, "mean_Å": 2.95}, "Ti": {"count": 7, "shortest_Å": 2.99, "mean_Å": 3.19}}, "charge_e": 1.47, "volume_Å³": 13.6, "moment_μB": 0.0, "atoms_near": "Ru 1.81 1.75 1.13; Ru -2.28 0.10 -1.61; Ru 0.43 -0.75 -2.66; Ru 0.61 -2.45 1.34; Ru 2.58 -1.14 -0.58; Ru -0.30 0.28 2.85; Ti 2.31 1.30 -1.38; Ru 0.12 2.90 -0.78; Ti -2.84 0.73 0.81; Ti -1.30 -2.54 -1.28; Ti -1.80 -1.68 2.04; Ti 2.22 -0.63 2.22; Ti -0.40 1.52 -2.97; Ti -1.02 2.78 1.67"}, "host_atoms_displaced_over_1_Å_at_the_start": {"Ru": 4, "Ti": 2}, "rise_in_the_cell's_pressure_on_insertion_GPa": 3.47, "estimated_change_at_a_relaxed_volume_eV": {"solution_energy": -0.28, "barrier": -0.17}, "at_the_top": {"neighbours": {"Ru": {"count": 5, "shortest_Å": 2.63, "mean_Å": 3.09}, "Ti": {"count": 10, "shortest_Å": 2.86, "mean_Å": 3.17}}, "charge_e": 1.29, "volume_Å³": 15.5, "moment_μB": 0.1, "cell's_moment_μB": 1.0, "atoms_near": "Ru 2.38 -0.98 -0.55; Ti 1.15 2.07 1.60; Ti -2.82 0.44 0.36; Ti -1.94 -2.32 0.19; Ti -1.44 0.56 -2.64; Ti 0.38 -2.50 1.84; Ru 2.39 1.94 -0.59; Ru 1.68 -0.48 2.62; Ti 1.37 -0.28 -2.85; Ru -1.75 2.42 -1.10; Ti 0.52 2.87 -1.49; Ti -0.74 0.16 3.19; Ru -1.76 -1.93 -2.08; Ti 0.48 -2.95 -1.53"}, "moving_most_across_the_top": "Ru, 3.1 Å from the guest", "at_the_end": {"neighbours": {"Ru": {"count": 4, "shortest_Å": 2.74, "mean_Å": 3.06}, "Ti": {"count": 10, "shortest_Å": 3.0, "mean_Å": 3.25}}, "charge_e": 1.41, "volume_Å³": 16.3, "moment_μB": 0.0}, "jump_Å": 2.72, "neighbours_left_behind": 8, "other_atoms_that_moved_over_1_Å": ["Ru 3.0", "Ti 2.9", "Ti 2.8", "Ti 2.6", "Ru 2.3", "Ru 1.8", "Ti 1.6", "Ru 1.4", "Ti 1.1", "Ru 1.1"], "band": [[0.0, 0.0], [0.3, 1.24], [0.7, 2.12], [1.6, 2.42], [2.3, 2.94], [2.4, 3.12], [2.4, 2.17], [2.6, 2.47], [2.7, 1.84], [2.7, 0.86], [2.7, 0.82]], "band's_warnings": ["neb_end_point"], "other_bands'_tops_eV": ["3.19", "3.66", "3.44 (unfinished)"], "moved_with_spin": false, "rise_in_the_cell's_pressure_from_start_to_top_GPa": 0.91}}, {"cell": 2, "took_the_site_of_a_host_atom": "Ru", "doubts": ["Some of these results are doubtful; see the notes after them."], "solution_energy_eV": {"r²SCAN": 0.11, "PBEsol": -0.01, "RPBE": 0.06}, "barrier_eV": {"r²SCAN": 0.87, "PBEsol": 0.85, "RPBE": 0.77}, "top_over_the_element_eV": {"r²SCAN": 0.98, "PBEsol": 0.84, "RPBE": 0.83}, "end_over_start_eV": {"r²SCAN": 0.74, "PBEsol": 0.6, "RPBE": 0.68}, "log10_of_the_hop's_rate_per_s": {"100 °C": {"r²SCAN": 1.1, "PBEsol": 1.4, "RPBE": 2.5, "spread": 1.4}, "400 °C": {"r²SCAN": 6.6, "PBEsol": 6.8, "RPBE": 7.4, "spread": 0.8}}, "host_settled_by_eV": {"r²SCAN": 0.78}, "in_r²SCAN": {"start's_distance_from_the_void_Å": 1.4, "at_the_start": {"neighbours": {"Ru": {"count": 8, "shortest_Å": 2.83, "mean_Å": 3.07}, "Ti": {"count": 8, "shortest_Å": 2.93, "mean_Å": 3.31}}, "charge_e": 1.49, "volume_Å³": 14.7, "moment_μB": 0.0, "atoms_near": "Ru 2.20 0.90 1.52; Ru -2.59 0.57 0.98; Ru -2.27 -1.02 -1.43; Ti -0.66 2.49 1.41; Ru -1.86 1.87 -1.35; Ti -1.30 -2.67 0.12; Ru 1.33 -2.54 -0.97; Ti 2.55 -0.01 -1.75; Ru 1.26 2.87 -0.27; Ti 2.66 -1.48 0.99; Ti 0.29 -1.46 -2.91; Ru -0.31 0.74 3.19; Ti 0.81 2.08 -2.64"}, "host_atoms_displaced_over_1_Å_at_the_start": {"Ru": 3, "Ti": 1}, "rise_in_the_cell's_pressure_on_insertion_GPa": 3.31, "estimated_change_at_a_relaxed_volume_eV": {"solution_energy": -0.25, "barrier": -0.06}, "at_the_top": {"neighbours": {"Ru": {"count": 6, "shortest_Å": 2.68, "mean_Å": 2.9}, "Ti": {"count": 8, "shortest_Å": 2.99, "mean_Å": 3.33}}, "charge_e": 1.45, "volume_Å³": 14.9, "moment_μB": 0.0, "atoms_near": "Ru -1.84 -1.73 -0.90; Ru 1.77 0.24 2.02; Ru -2.17 1.78 -0.26; Ti -0.37 1.94 2.25; Ru -0.11 -0.18 -3.00; Ru -2.42 -0.02 1.85; Ru 1.74 2.54 0.63; Ti 0.71 -2.30 -2.03; Ti 1.64 1.70 -2.09; Ti 2.98 -0.71 -0.85; Ti -0.46 -3.09 0.73; Ti -0.41 3.46 -0.08"}, "moving_most_across_the_top": "Ru, 2.8 Å from the guest", "at_the_end": {"neighbours": {"Ru": {"count": 7, "shortest_Å": 2.74, "mean_Å": 2.89}, "Ti": {"count": 9, "shortest_Å": 3.02, "mean_Å": 3.33}}, "charge_e": 1.47, "volume_Å³": 13.9, "moment_μB": 0.0}, "jump_Å": 2.09, "neighbours_left_behind": 5, "other_atoms_that_moved_over_1_Å": ["Ru 1.8", "Ru 1.7", "Ti 1.5", "Ru 1.5", "Ti 1.0"], "band": [[0.0, 0.0], [0.2, 0.18], [0.4, 0.25], [0.4, 0.44], [0.7, 0.86], [1.2], [1.6, 0.85], [1.9, 0.44], [2.1, 0.05], [2.1, 0.75], [2.1, 0.73]], "band's_warnings": ["neb_end_point"], "other_bands'_tops_eV": ["1.26 (unfinished)", "1.86 (unfinished)"], "moved_with_spin": false, "rise_in_the_cell's_pressure_from_start_to_top_GPa": 0.37}, "notes_on_the_results": {"doubts": ["The host settled by 0.8 eV around this guest, so its cell is no longer quite the one that other guests met."]}}, {"cell": 2, "no_barrier": "The cell has largely crystallised around this guest, so this place gives no value."}, {"cell": 3, "took_the_site_of_a_host_atom": "Ru", "solution_energy_eV": {"r²SCAN": 0.09, "PBEsol": 0.21, "RPBE": 0.11}, "barrier_eV": {"r²SCAN": 1.35, "PBEsol": 1.07, "RPBE": 1.23}, "top_over_the_element_eV": {"r²SCAN": 1.44, "PBEsol": 1.29, "RPBE": 1.34}, "end_over_start_eV": {"r²SCAN": 0.27, "PBEsol": -0.01, "RPBE": 0.31}, "log10_of_the_hop's_rate_per_s": {"100 °C": {"r²SCAN": -5.4, "PBEsol": -1.6, "RPBE": -3.7, "spread": 3.8}, "400 °C": {"r²SCAN": 3.0, "PBEsol": 5.1, "RPBE": 3.9, "spread": 2.1}}, "in_r²SCAN": {"start's_distance_from_the_void_Å": 3.4, "at_the_start": {"neighbours": {"Ru": {"count": 7, "shortest_Å": 2.75, "mean_Å": 3.03}, "Ti": {"count": 9, "shortest_Å": 2.91, "mean_Å": 3.24}}, "charge_e": 1.46, "volume_Å³": 14.5, "moment_μB": 0.0, "atoms_near": "Ru -0.95 -1.72 -1.92; Ru 0.36 2.72 0.44; Ru 1.80 -0.74 -2.10; Ru -0.98 0.87 2.57; Ti -1.99 -1.45 1.55; Ti -1.53 2.16 -1.41; Ti 1.40 1.88 -1.95; Ru 2.93 1.17 0.04; Ti 0.60 -3.08 -0.63; Ti 1.67 1.42 2.35; Ti 2.97 -1.24 0.08; Ti 0.43 -1.18 3.02; Ru -3.23 0.69 0.23; Ru -0.29 0.73 -3.40"}, "host_atoms_displaced_over_1_Å_at_the_start": {"Ru": 1, "Ti": 1}, "rise_in_the_cell's_pressure_on_insertion_GPa": 3.81, "estimated_change_at_a_relaxed_volume_eV": {"solution_energy": -0.35, "barrier": 0.07}, "at_the_top": {"neighbours": {"Ru": {"count": 6, "shortest_Å": 2.67, "mean_Å": 3.13}, "Ti": {"count": 8, "shortest_Å": 2.82, "mean_Å": 3.14}}, "charge_e": 1.23, "volume_Å³": 15.6, "moment_μB": 0.0, "atoms_near": "Ru 1.76 1.92 -0.58; Ru 0.45 0.10 -2.72; Ti 0.29 2.08 1.88; Ti 2.40 -0.85 -1.25; Ti -2.83 0.53 0.05; Ru 0.26 -2.62 1.21; Ti -1.50 -0.77 2.36; Ti -1.48 -2.14 -1.56; Ru -1.01 3.23 -0.17; Ru -2.20 0.13 -2.60; Ti 0.04 2.49 -2.48; Ti 3.16 0.79 1.38"}, "moving_most_across_the_top": "Ti, 2.9 Å from the guest", "at_the_end": {"neighbours": {"Ru": {"count": 7, "shortest_Å": 2.55, "mean_Å": 3.23}, "Ti": {"count": 9, "shortest_Å": 2.68, "mean_Å": 3.21}}, "charge_e": 1.27, "volume_Å³": 15.4, "moment_μB": 0.0}, "jump_Å": 2.28, "neighbours_left_behind": 8, "other_atoms_that_moved_over_1_Å": ["Ti 2.5", "Ti 2.0", "Ru 1.3"], "band": [[0.0, 0.0], [0.1, -0.04], [0.1, 0.26], [0.2, 0.25], [0.5, 0.34], [1.0, 0.78], [1.4, 1.25], [1.6, 1.41], [1.9, 1.25], [2.1, 0.74], [2.3, 0.33]], "band's_warnings": ["neb_end_point"], "moved_with_spin": false, "rise_in_the_cell's_pressure_from_start_to_top_GPa": -0.39}}, {"cell": 3, "no_barrier": "The cell has partly ordered around this guest, so this place gives no value."}], "run_times": ["a search for paths on the learned potential PET-MAD-S 1.6 (101 atoms): 4,731 s on 16 vCPUs (AMD EPYC).", "r²SCAN relaxations and elastic bands in our DFT code, for a guest in a void, 8 runs (101 atoms): 41 to 152 s each on one H100.", "searches for saddles and their ends with a learned potential, and not DFT, 6 runs (101 atoms): 5 to 19 s each on one shared H100.", "searches for lower electronic states, and single points in r²SCAN, PBEsol and RPBE, in our DFT code, 10 runs (100 to 101 atoms): 42 to 161 s each on one H100.", "a search for paths on the learned potential PET-MAD-S 1.6, 2 runs (101 atoms): 1,756 to 1,818 s each on 4 vCPUs (AMD EPYC).", "r²SCAN relaxation of an element's crystal in our DFT code (2 atoms): 22 s on 8 vCPUs (AMD EPYC).", "PBEsol relaxation of an element's crystal in our DFT code (2 atoms): 14 s on 8 vCPUs (AMD EPYC).", "RPBE relaxation of an element's crystal in our DFT code (2 atoms): 13 s on 8 vCPUs (AMD EPYC).", "searches for lower electronic states, and single points in r²SCAN, PBEsol and RPBE, in our DFT code, 2 runs (100 atoms): 41 to 43 s each on one H200."]}